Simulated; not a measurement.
{"formula": "Sc7Hf", "space_group": "Fm-3m", "property": "Bader charges", "method": {"name": "r²SCAN, with Bader's analysis of the density", "program": "our DFT code", "known_error": "In our tests on over 100 crystals, our DFT code's and VASP's mean charges of an element differed by 0.01 e in the median, and by about 0.3 e at most, in perchlorates, where our DFT code's match a calculation with all the electrons."}, "notes": ["A Bader charge is not an oxidation state: in a salt it's usually smaller, and in an alloy it also counts how the atoms share the space.", "Our own script averages the atoms' charges, and gives any maximum of the density on a bond between two like atoms of a non-metal or metalloid to those atoms.", "Electrons between the atoms, as in an electride, count as an atom's unless the density has a maximum there.", "The values leave out spin–orbit coupling."], "caution": "Some of these results are doubtful; see the notes after them.", "structure": {"cell": {"a": 9.228}, "sites": [["Sc", "4a", 0, 0, 0], ["Sc", "24d", 0, 0.25, 0.25], ["Hf", "4b", 0.5, 0.5, 0.5]], "relaxed_in": "r²SCAN", "starting_structure": "a calculated one from the Alexandria database"}, "values": {"mean_charges_e": {"Sc": null, "Hf": -3.45}, "mean_basin_volumes_Å3": {"Sc": 19.3, "Hf": 53.8}, "electrons_outside_the_atoms_per_formula_unit": null}, "ground_state": {"method": "r²SCAN", "program": "our DFT code", "energy_above_hull_meV_per_atom": 113, "magnetic_order": "ferromagnetic", "kind_of_order_is_decided_in_this_method": false}, "notes_on_the_results": {"notes": ["The density has maxima away from the nuclei, whose 0.89 electrons per formula unit belong to no atom.", "Some are so faint that a small change of the density could remove them. Sc has +0.62 e with them and about +0.49 without, so its charge is not settled.", "The basins leave out 4% of the cell, where the density is under 0.001 electrons per bohr³ or belongs to no atom.", "The remaining notes are on the crystal's structure and ground state.", "The magnetic order is undecided, since the lowest states are too close to rank with confidence. DFT often gives a metal weak moments that the real one lacks, so this one's may not be real."]}, "run_times": {"this_property": ["Our DFT code, r²SCAN single point with Bader charges (8 atoms, 8×8×8 k-mesh, spin-polarised): 3.4 min on 4 vCPUs (Intel Xeon)."]}}